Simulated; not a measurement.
{"film": "amorphous In–Zn oxide (In:Zn = 1:1)", "defect": "one added H", "method": "Plane-wave PAW DFT in VASP 6.6.1, with the potentials In_d, Ga_d_GW, Zn, O and H, at 450 eV, in a periodic amorphous cell of about 72 metal atoms, made self-consistent at the one k-point (¼, ¼, ¼). Each run begins with a rough one in PBEsol, which in a charged cell gives a BRMIX warning, as it starts from neutral atoms. Every run is a single point at a structure that r²SCAN relaxed in our DFT code, in a cell that a learned potential had quenched. A defect's structure is a minimum from a search about one site. It needn't be the lowest there, nor its charge the stable one. The cell has one defect for about 100 O, and a uniform background cancels any charge. Its O are matched to the perfect film's by the least movement, which also names any vacant site, and a distance from the defect is from the nearest of that site and its H. The O K edge is the absorption of X-rays by one O's 1s electron, in the dipole approximation, as the mean of three polarisations. The cell is made self-consistent, without spin, with a whole 1s electron or half of one taken from that O and from the cell, in the meta-GGA r²SCAN or LAK. With that density held, the empty levels are found at four special k-points. A line's energy is its level, plus the cost in total energy of the whole hole in the same functional, plus one constant for each method, which puts crystalline ZnO's highest peak at 537.6 eV, the median of seven published spectra, which span 1.1 eV. Lines are Gaussians, 1 eV wide at half height, and there are no vibrations or excitations of a second electron. Everything is for 528 to 548 eV. The edge is where the cross-section first reaches 0.25 Mb, the mean energy is weighted by it, and a peak is a maximum that stands out by 3% of the highest. An initial-state shift is the depth of r²SCAN's 1s level with no hole, less the mean in the perfect cell. For that, the levels of the half of the atoms that lie furthest from the defect are aligned with the perfect cell's. The O is the hydroxyl's, or at a vacancy the one within 4 Å whose level the vacancy changes most, up or down. It's compared with the O at the same site of the perfect film. A film's spectrum would be the mean over all its O. The initial-state shifts aren't corrected for the charged defect's periodic images or background. In, Ga and Zn count as bonded to O within 2.65, 2.35 and 2.5 Å, and to H within 2.45, 2.2 and 2.25, and H to O within 1.3.", "film's_making": "The film is modelled by 7 cubic, periodic and stoichiometric cells of 162 atoms, with no surface and no hydrogen of their own. A learned potential cooled each from a melt, at 10 K/ps from 1,900 to 700 K, at no pressure. 5 more of this film's cells were dropped for beginning to crystallise. r²SCAN relaxed the cells to zero pressure, though a cube keeps a shear stress of about 1 GPa, and aged them: it put a vacancy (neutral, and +2) or a proton at each O, or a hydride beside each metal atom, relaxed, undid that and relaxed again, and kept any form that was over 0.04 eV lower with no O–O or metal–metal bond. A wider search can still find lower ones. A sputtered or ALD film isn't made so, and its structure may differ.", "known_errors": "At three sites in r²SCAN with a whole hole, a 3×3×3 mesh in place of the four k-points changed the cross-section by 1% on average, and moved the edge and peaks by at most 0.1 eV, though a faint peak can come or go. No larger cell was tried, and no second code has repeated a spectrum.", "lab_check": "Six measured peaks of crystalline β-Ga₂O₃, In₂O₃ and Mg(OH)₂ were compared with our nearest ones. On the scale that we had fixed beforehand, from the highest peaks of ZnO and MgO, r²SCAN's with a whole hole were 1.0 eV off on average, or 30% of the peaks' spacing, which misses our bar of 15%. That matched different peaks of MgO, so after seeing the spectra we set the scale here on ZnO alone. On it the miss is 0.5 eV (15%) with a whole hole in either functional, which is no fresh test. Half a hole does as well on the oxides, but gives no separate first peak in the hydroxide. The heights weren't checked, and we found no measured spectrum of a film like these or of a defect.", "series": "O K edges: added H atoms in amorphous In–Zn oxide (In:Zn = 1:1)", "cell": {"name": "cell 2, site 135", "atoms_with_no_defect": "In36 Zn36 O90", "side_Å": 12.77, "film's_density_g/cm³": 6.32}, "charge": "+1", "hydrogen_is": "a hydroxyl", "atoms_within_4_Å_of_the_defect_or_described_below,_by_their_numbers_in_this_cell,_xyz_in_Å": "H 162: 0.00 0.00 0.00; O 117: -0.55 -0.66 0.52; O 132: 1.33 0.75 -0.49; In 26: 1.22 -0.80 1.83; Zn 48: -1.44 0.39 2.02; In 5: -1.41 -1.80 -1.23; In 6: 0.96 0.37 -2.42; O 84: -0.71 2.17 1.47; O 80: 0.91 -1.82 -1.83; O 135: -1.05 -0.22 -2.64; In 8: 1.32 2.49 0.71; O 118: 2.85 -1.29 0.61; O 123: 1.74 1.20 2.40; O 74: -2.84 1.35 -1.04; Zn 65: 3.40 0.34 -0.42; Zn 63: 2.22 -2.64 -0.68; O 85: -0.57 -0.38 3.55; O 92: 0.73 -2.87 2.19; In 35: -2.54 2.70 0.50; O 153: -3.35 -1.69 -0.19; O 140: -0.09 2.40 -2.95; O 82: -3.26 0.98 1.73; O 112: -1.33 -3.68 -0.23; In 4: -2.08 1.67 -2.92; Zn 61: -1.03 -3.43 1.69", "O": "atom 117", "is": "a hydroxyl's O", "neighbours_(and_how_many_O_each_metal_has)": "Zn at 2.04 Å (4 O), In at 2.21 Å (6 O), In at 2.25 Å (6 O); H at 1.008 Å", "from_the_defect_Å": 1.01, "in_the_perfect_film": "Zn at 1.94 Å (4 O), In at 2.13 Å (6 O), In at 2.14 Å (6 O), Zn at 2.18 Å (5 O)", "moved_from_there_Å": 0.44, "initial-state_shift_in_r²SCAN_eV": 0.94, "of_which_the_change_from_the_perfect_film_eV": 1.18, "absorption_in_the_perfect_film": {"cross-section_in_Mb_at_every_0.5_eV_from_528_eV": {"r²SCAN, whole hole": "0.00 0.00 0.00 0.00 0.01 0.04 0.11 0.29 0.50 0.68 0.76 0.73 0.72 0.69 0.61 0.54 0.64 0.81 0.85 0.90 0.95 0.95 0.81 0.66 0.56 0.47 0.42 0.42 0.42 0.42 0.42 0.37 0.33 0.31 0.28 0.25 0.23 0.23 0.26 0.28 0.31", "r²SCAN, half a hole": "0.00 0.00 0.00 0.01 0.03 0.08 0.18 0.31 0.48 0.68 0.85 0.89 0.75 0.64 0.56 0.60 0.76 0.83 0.88 1.01 1.16 1.15 1.03 0.92 0.77 0.63 0.58 0.56 0.54 0.54 0.50 0.45 0.41 0.37 0.33 0.28 0.27 0.29 0.30 0.32 0.36", "LAK, whole hole": "0.00 0.00 0.00 0.00 0.01 0.04 0.12 0.30 0.49 0.67 0.75 0.73 0.73 0.68 0.60 0.53 0.62 0.77 0.82 0.86 0.92 0.91 0.78 0.63 0.54 0.46 0.40 0.40 0.41 0.41 0.41 0.36 0.32 0.31 0.28 0.25 0.22 0.23 0.26 0.28 0.31"}, "peaks_in_eV_(and_Mb)": {"r²SCAN, whole hole": "533.0 (0.76), 538.2 (0.97)", "r²SCAN, half a hole": "533.3 (0.90), 538.2 (1.18)", "LAK, whole hole": "533.0 (0.75), 538.2 (0.93)"}, "edge_eV": {"r²SCAN, whole hole": 531.41, "r²SCAN, half a hole": 531.28, "LAK, whole hole": 531.38}, "mean_energy_eV": {"r²SCAN, whole hole": 538.23, "r²SCAN, half a hole": 538.44, "LAK, whole hole": 538.21}}, "absorption_with_the_defect": {"cross-section_in_Mb_at_every_0.5_eV_from_528_eV": {"r²SCAN, whole hole": "0.00 0.00 0.00 0.00 0.00 0.00 0.00 0.00 0.01 0.06 0.17 0.38 0.58 0.72 0.70 0.67 0.67 0.76 0.86 0.92 1.16 1.28 1.26 1.29 1.30 1.05 0.76 0.58 0.48 0.41 0.38 0.36 0.30 0.26 0.24 0.22 0.23 0.25 0.24 0.21 0.20", "r²SCAN, half a hole": "0.00 0.00 0.00 0.00 0.00 0.00 0.00 0.01 0.04 0.10 0.20 0.35 0.54 0.71 0.75 0.63 0.54 0.60 0.67 0.83 1.00 1.04 1.07 1.25 1.44 1.41 1.22 1.06 0.93 0.80 0.69 0.55 0.43 0.36 0.31 0.30 0.31 0.30 0.26 0.23 0.25", "LAK, whole hole": "0.00 0.00 0.00 0.00 0.00 0.00 0.00 0.00 0.01 0.04 0.14 0.33 0.53 0.70 0.73 0.71 0.72 0.77 0.85 0.88 1.08 1.26 1.24 1.24 1.28 1.09 0.77 0.57 0.46 0.40 0.36 0.35 0.31 0.26 0.24 0.22 0.22 0.24 0.25 0.21 0.20"}, "peaks_in_eV_(and_Mb)": {"r²SCAN, whole hole": "534.6 (0.72), 539.8 (1.32)", "r²SCAN, half a hole": "534.9 (0.75), 540.2 (1.46)", "LAK, whole hole": "538.6 (1.27), 539.9 (1.29)"}, "edge_eV": {"r²SCAN, whole hole": 533.21, "r²SCAN, half a hole": 533.18, "LAK, whole hole": 533.32}, "mean_energy_eV": {"r²SCAN, whole hole": 539.14, "r²SCAN, half a hole": 539.72, "LAK, whole hole": 539.17}}, "change_from_the_perfect_film_eV": {"edge": {"r²SCAN, whole hole": 1.8, "r²SCAN, half a hole": 1.9, "LAK, whole hole": 1.94}, "mean energy": {"r²SCAN, whole hole": 0.91, "r²SCAN, half a hole": 1.28, "LAK, whole hole": 0.97}}, "run_times": ["r²SCAN ground state, with core levels and field gradients, in VASP, 2 runs (162 to 163 atoms): 602 to 1,083 s each on 16 vCPUs (AMD EPYC).", "r²SCAN single point with a core hole, and its absorption at that density, in VASP, 2 runs (162 to 163 atoms): 2,083 to 2,181 s each on 16 vCPUs (AMD EPYC, Intel Xeon).", "r²SCAN single point with half a core hole, and its absorption at that density, in VASP, 2 runs (162 to 163 atoms): 1,685 to 2,140 s each on 16 vCPUs (AMD EPYC, Intel Xeon).", "LAK single point with a core hole, and its absorption at that density, in VASP, 2 runs (162 to 163 atoms): 1,699 to 1,841 s each on 16 vCPUs (Intel Xeon).", "LAK ground state, with core levels and field gradients, in VASP, 2 runs (162 to 163 atoms): 742 to 1,277 s each on 16 vCPUs (AMD EPYC, Intel Xeon)."]}